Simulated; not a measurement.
{"formula": "Na2B8O13", "space_group": "P2_1/c", "property": "relaxed structure and ground state", "method": {"name": "vdW-DF-cx", "program": "VASP 6.6.1", "in_general": "The crystal is relaxed with density functional theory in VASP, a plane-wave PAW code, using vdW-DF-cx, a nonlocal van der Waals functional, with spin. DFT starts from a learned potential's guess (PET-MAD or PET-OMat) where that lies near the starting structure, and from the starting structure too where the guess goes far. A few collinear magnetic orders are tried wherever a moment survives, and the relaxation keeps the starting symmetry unless such an order lowers it. All this is at 0 K, for perfectly ordered crystals, without zero-point energy, spin–orbit coupling or a Hubbard U. VASP gives the energies, forces and stresses, and our own optimiser moves the atoms and the cell, with the stress corrected for the finite cutoff."}, "structure": {"cell": {"a": 8.392, "b": 17.858, "c": 6.529, "beta": 97.27}, "sites": [["Na", "4e", 0.0222, 0.1359, 0.4022], ["Na", "4e", 0.4325, 0.5993, 0.4557], ["B", "4e", 0.0308, 0.6719, 0.5217], ["B", "4e", 0.1815, 0.0817, 0.9247], ["B", "4e", 0.1953, 0.0115, 0.5801], ["B", "4e", 0.223, 0.2175, 0.9068], ["B", "4e", 0.2595, 0.5057, 0.7311], ["B", "4e", 0.2674, 0.7458, 0.9641], ["B", "4e", 0.3191, 0.608, 0.9869], ["B", "4e", 0.4649, 0.201, 0.4428], ["O", "4e", 0.0315, 0.1026, 0.0113], ["O", "4e", 0.057, 0.2294, 0.9006], ["O", "4e", 0.1372, 0.0622, 0.7067], ["O", "4e", 0.1776, 0.6887, 0.4557], ["O", "4e", 0.1837, 0.0342, 0.3735], ["O", "4e", 0.208, 0.6754, 0.9573], ["O", "4e", 0.2522, 0.5584, 0.1352], ["O", "4e", 0.2733, 0.022, 0.039], ["O", "4e", 0.2903, 0.1492, 0.9275], ["O", "4e", 0.3036, 0.2156, 0.3909], ["O", "4e", 0.3316, 0.5731, 0.7867], ["O", "4e", 0.4326, 0.7409, 0.4798], ["O", "4e", 0.4794, 0.6312, 0.0843]], "relaxed_in": "vdW-DF-cx", "starting_structure": "a measured one from the Crystallography Open Database", "before_relaxation": {"space_group": "P2_1/c", "cell": {"a": 8.429, "b": 17.796, "c": 6.542, "beta": 96.49}, "sites": [["Na", "4e", 0.0367, 0.1374, 0.4181], ["Na", "4e", 0.4234, 0.5994, 0.459], ["B", "4e", 0.0231, 0.6733, 0.5148], ["B", "4e", 0.1859, 0.0818, 0.9384], ["B", "4e", 0.199, 0.0115, 0.5938], ["B", "4e", 0.2327, 0.216, 0.9183], ["B", "4e", 0.2561, 0.5058, 0.7429], ["B", "4e", 0.2626, 0.7448, 0.9731], ["B", "4e", 0.3181, 0.6079, 0.9918], ["B", "4e", 0.4724, 0.2023, 0.4463], ["O", "4e", 0.0363, 0.1046, 0.0232], ["O", "4e", 0.0693, 0.2287, 0.9068], ["O", "4e", 0.1474, 0.0622, 0.7236], ["O", "4e", 0.171, 0.691, 0.4608], ["O", "4e", 0.1824, 0.0334, 0.3888], ["O", "4e", 0.2062, 0.6745, 0.969], ["O", "4e", 0.2563, 0.5578, 0.1435], ["O", "4e", 0.2702, 0.0218, 0.0526], ["O", "4e", 0.2964, 0.148, 0.9417], ["O", "4e", 0.3143, 0.2179, 0.403], ["O", "4e", 0.3257, 0.573, 0.7921], ["O", "4e", 0.4237, 0.7405, 0.4891], ["O", "4e", 0.4761, 0.6324, 0.0766]]}}, "values": {"volume_Å3_per_atom": 10.55, "density_g_per_cm3": 2.33, "formation_energy_eV_per_atom": -2.456, "band_gap_eV": 5.54, "least_direct_gap_eV": 5.54, "magnetic_order": "none"}, "measured": ["The calculation began from the structure of COD 8103738 (Zeitschrift fuer Kristallographie (149,1979-) 217 444 2002)."], "notes_on_the_results": {"notes": ["Relaxed Na₂B₈O₁₃: space group P2_1/c, 92 atoms in the primitive cell, 10.55 Å³ per atom, 2.33 g/cm³", "Neighbours: Na1 has 8 O at 2.29 to 2.86 Å. Na2 has 8 O at 2.46 to 2.83 Å. B1, B3, B4, B5, B6 and B8 have 3 O at 1.34 to 1.41 Å. B2 and B7 have 4 O at 1.46 to 1.52 Å. O1, O2, O3, O11, O12 and O13 have 2 B at 1.35 to 1.49 Å (116 to 133° apart) and 1 Na at 2.42 to 2.63 Å. O4, O7 and O8 have 2 B at 1.37 to 1.47 Å (122 to 132° apart) and 2 Na at 2.53 to 2.86 Å. O5 has 2 B at 1.39 and 1.40 Å (121° apart) and 1 Na at 2.29 Å. O6 and O9 have 2 B (1 at 1.34 to 1.35 and 1 at 1.51 to 1.52 Å) (119 to 121° apart) and 1 Na at 2.35 to 2.52 Å. O10 has 2 B at 1.38 Å (128° apart) and 1 Na at 2.77 Å. The shortest Na–B distance is 2.82 Å and Na–Na 3.75 Å.", "Formation energy: −2.456 eV per atom, from bcc Na (space group Im-3m), α-rhombohedral B (space group R-3m) and O₂ molecules.", "Magnetism: no moments survive from a start with parallel spins.", "Band gap (vdW-DF-cx): 5.54 eV, direct, at Γ."]}, "run_times": {"this_calculation": ["The learned potential PET-MAD, first guess at the structure, which DFT may not use (92 atoms): 47 s on 4 vCPUs (AMD EPYC).", "VASP, vdW-DF-cx single point, 2 runs (92 atoms): 9.0 min (6 k-points, spin-polarised, light settings) and 17 min (24 k-points) on 32 vCPUs (AMD EPYC).", "The learned potential PET-OMat, finite-difference Hessian to precondition DFT's relaxation (92 atoms): 48 s on 4 vCPUs (AMD EPYC).", "VASP, vdW-DF-cx relaxation (92 atoms, 6 k-points, 6 steps): 32 min on 32 vCPUs (AMD EPYC).", "VASP, vdW-DF-cx single point with band energies (92 atoms, 12 k-points, bands at 47 k-points): 32 min on 32 vCPUs (AMD EPYC).", "Together these used 48 vCPU-hours."]}}